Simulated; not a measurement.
{"formula": "Rb2Pd2NpSe4", "space_group": "C2/m", "property": "plasma frequency and Fermi velocity", "method": {"name": "r²SCAN+rVV10", "program": "The DFT code and BoltzTraP2 26.3.1", "known_error": "In our tests on 28 metals, its plasma frequencies missed the measured ones by 13% in the median and were mostly too high, most of all in the magnets Fe and FeSn, at 1.7 and 2.6 times the measured."}, "notes": ["BoltzTraP2 interpolated the bands from 1009 irreducible k-points. The sums over the Fermi surface are at 300 K, without spin–orbit coupling. The plasma frequency is Drude's, unscreened. All electrons are taken to have one mean free path λ, which isn't calculated. Correlations that make electrons heavier are left out.", "In reality an actinide's 5f bands are much changed by spin–orbit coupling and by correlation, which are left out, so these figures are only a rough guide wherever those bands reach the Fermi level.", "These are the figures of the magnetic order that is given, and can change much with that order.", "The remaining notes are on the crystal's structure and ground state.", "A partly filled 5f shell has several states in r²SCAN, and a calculation can end in one that is up to 0.1 eV per atom above the lowest, with another gap and another ranking of the magnetic orders. In our tests, r²SCAN's volumes for metals with moments on uranium, plutonium or americium ran from 6% too small to 15% too large.", "The ground state's moments on neptunium are the spins alone, without the orbital moments that spin–orbit coupling brings. The real moments on neptunium, and their order, may be quite different, and in many such metals they vanish.", "DFT can miss strong correlation in the 5f bands of neptunium, so the real states at the Fermi level may be quite different.", "r²SCAN+rVV10 can give a metal moments that are too large, or that the real one lacks, and can choose the wrong order."], "caution": "Some of these results are doubtful; see the notes after them.", "values": {"plasma_frequency_eV": 1.57, "rms_fermi_velocity_1e5_m_per_s": 2.57, "resistivity_times_mean_free_path_1e-16_ohm_m2": 53.0, "lowest_plasma_frequency_eV": 0.23, "highest_plasma_frequency_eV": 2.61, "resistivity_times_mean_free_path_along_best_axis_1e-16_ohm_m2": 19.2, "resistivity_times_mean_free_path_along_worst_axis_1e-16_ohm_m2": null}, "structure": {"cell": {"a": 15.18, "b": 4.188, "c": 7.992, "beta": 108.89}, "sites": [["Rb", "4i", 0.1327, 0, 0.5693], ["Pd", "4i", 0.3107, 0, -0.0052], ["Np", "2a", 0, 0, 0], ["Se", "4i", 0.1955, 0, 0.175], ["Se", "4i", 0.4856, 0, 0.233]], "relaxed_in": "r²SCAN+rVV10", "starting_structure": "a calculated one from the Alexandria database"}, "ground_state": {"method": "r²SCAN+rVV10", "program": "dft", "energy_above_hull_meV_per_atom": 70, "magnetic_order": "antiferromagnetic", "kind_of_order_is_decided_in_this_method": false}, "notes_on_the_results": {"notes": ["The plasma frequency is 2.61 eV along b, 0.71 at 3° from a and 0.23 at 3° from the normal to the ab plane, with a root mean square of 1.57. On their own k-mesh, these sums have 0.38 states per eV and atom at the Fermi level.", "The resistivity times λ is 19.2 × 10⁻¹⁶ Ω m² along b, 247 at 2° from a and 2400 at 2° from the normal to the ab plane, with a harmonic mean of 53.0. A product of over 999 isn't given as a value, since it is only rough, and the k-mesh's noise can make it far too low.", "Its free electrons move almost only along one direction. Such a metal often opens a gap by a Peierls distortion, which needs a larger cell or less symmetry than the relaxation allows.", "The remaining notes are on the crystal's structure and ground state.", "The magnetic order is undecided, since the lowest states are too close to rank with confidence."]}, "run_times": {"this_property": ["r²SCAN+rVV10 single point with band energies, 9 runs (18 atoms, 225 k-points, spin-polarised): from 2.9 min (bands at 337 k-points) to 21 min (bands at 313 k-points) on 16 vCPUs, summing to 82 min.", "BoltzTraP2, band interpolation and Boltzmann transport, 4 runs (18 atoms, 16 bands): from 2 s (313 irreducible k-points) to 5 s (1,009 irreducible k-points) on 4 vCPUs, summing to 13 s.", "Together these used 22 vCPU-hours."]}}